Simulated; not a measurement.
{"formula": "Sr8As5Br", "space_group": "I-4", "property": "effective masses", "method": {"name": "r²SCAN+rVV10 without spin–orbit coupling or phonons, as the bare bands' conductivity masses, averaged over each edge's carriers at 300 K", "program": "The DFT code and BoltzTraP2 26.3.1", "known_error": "In our tests against HSE06 with spin–orbit coupling, r²SCAN's mean masses were 8% off for the electrons of 12 semiconductors and 13% off for the holes of nine, which were mostly too light."}, "notes": ["A carrier's mass is the harmonic mean over directions.", "The distance to the next band is the least at one k-point, among the states within 0.1 eV of the edge.", "Spin–orbit coupling splits a degenerate valence top, and can make the holes' density-of-states mass lighter.", "The remaining notes are on the crystal's structure and ground state.", "The gap in r²SCAN+rVV10 is typically 20 to 30% too narrow, by our tests."], "values": {"electron_mass_mₑ": 0.34, "electron_masses_by_direction_mₑ": {"in the ab plane": 0.65, "along c": 0.17}, "electron_density_of_states_mass_mₑ": 0.35, "effective_density_of_conduction_states_at_300_K_per_cm3": 5.1e+18, "conduction_bottom_at": "Γ", "distance_to_the_next_conduction_band_eV": 0.22, "hole_mass_mₑ": 0.85, "hole_masses_by_direction_mₑ": {"in the ab plane": 0.77, "along c": 1.1}, "hole_density_of_states_mass_mₑ": 1.3, "effective_density_of_valence_states_at_300_K_per_cm3": 3.8e+19, "valence_top_at": "Γ", "distance_to_the_next_valence_band_eV": 0.0}, "structure": {"cell": {"a": 9.457, "c": 9.433}, "sites": [["Sr", "8g", 0.0702, 0.3109, 0.9312], ["Sr", "8g", 0.0726, 0.17, 0.3067], ["As", "2a", 0, 0, 0], ["As", "8g", 0.1323, 0.2484, 0.6194], ["Br", "2c", 0, 0.5, 0.25]], "relaxed_in": "r²SCAN+rVV10", "starting_structure": "a calculated one, made by putting other elements into a structure from the Materials Project or the Crystallography Open Database and relaxing it with the learned potential PET-OMat"}, "ground_state": {"method": "r²SCAN+rVV10", "program": "dft", "energy_above_hull_meV_per_atom": 0, "magnetic_order": "none"}, "notes_on_the_results": {"notes": ["Two bands meet at the valence top, to within 5 meV."]}, "run_times": {"this_property": ["r²SCAN+rVV10 single point with band energies, 6 runs (14 atoms, 3×3×3 k-mesh): from 7 s (bands at 20 k-points) to 60 s (bands at 145 k-points) on 16 vCPUs, summing to 3.3 min.", "BoltzTraP2, band interpolation and Boltzmann transport (14 atoms, 7 bands, 374 irreducible k-points): 6 s on 4 vCPUs (AMD EPYC).", "Together these used 53 vCPU-minutes."]}}